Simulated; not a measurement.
{"formula": "RbSbSeS", "space_group": "P-1", "property": "electric field gradients and quadrupole couplings", "method": {"name": "r²SCAN+rVV10", "program": "dft", "known_error": "In our tests on 74 crystals, 83 quadrupole couplings of various elements lay typically 10% from the measured ones, and within 25% four times in five, though small ones can be far off."}, "notes": ["The gradients are for atoms at rest. Vzz is the tensor's principal value of largest size. A coupling is the size of eQVzz/h, for the isotope's tabulated quadrupole moment Q (Stone, IAEA, INDC(NDS)-0833, 2021).", "Spin–orbit coupling is left out, which can move the gradients at and beside Sb. In our tests it moved some heavy elements' by next to nothing, and Bi's in Bi₂Se₃ by over half.", "The remaining notes are on the crystal's structure and ground state.", "The gap in r²SCAN+rVV10 is typically 20 to 30% too narrow, by our tests."], "caution": "Some of these results are doubtful; see the notes after them.", "structure": {"cell": {"a": 6.501, "b": 6.821, "c": 7.033, "alpha": 113.93, "beta": 106.69, "gamma": 93.77}, "sites": [["Rb", "2i", 0.1568, 0.3606, 0.2485], ["Sb", "2i", 0.4187, 0.0926, 0.7688], ["Se", "2i", 0.2109, 0.8839, 0.2957], ["S", "2i", 0.3582, 0.7423, 0.7781]], "relaxed_in": "r²SCAN+rVV10", "starting_structure": "a calculated one from the Open Quantum Materials Database"}, "values": {"sites": {"Rb": {"Vzz_1e21_V_per_m2": 3.35, "asymmetry": 0.12, "isotope": "87Rb", "quadrupole_coupling_size_MHz": 10.8, "highest_NQR_line_MHz": 5.42}, "Sb": {"Vzz_1e21_V_per_m2": -23.9, "asymmetry": 0.73, "Vzz_axis": "at 49° to its shortest bond (to S)", "isotope": "121Sb", "quadrupole_coupling_size_MHz": 313, "highest_NQR_line_MHz": 86.7}, "Se": {"Vzz_1e21_V_per_m2": 27.6, "asymmetry": 0.92}, "S": {"Vzz_1e21_V_per_m2": 12.6, "asymmetry": 0.76, "isotope": "33S", "quadrupole_coupling_size_MHz": 21.1, "highest_NQR_line_MHz": 11.5}}}, "ground_state": {"method": "r²SCAN+rVV10", "program": "dft", "energy_above_hull_meV_per_atom": 17, "magnetic_order": "none"}, "notes_on_the_results": {"notes": ["By Löwdin's projections, Sb's p orbital along the axis of Vzz holds 1.02 electrons, and the two across it 0.77 each on average. These counts move charge from anions to cations, so they compare only between sites with like neighbours, and to about 0.03 electron. In our tests such counts followed large changes of a gradient, but not always those of about 10%.", "Where the asymmetry is near 1, Vzz's sign and axis say little."]}, "run_times": {"this_property": ["r²SCAN+rVV10 single point with electric field gradients (8 atoms, 150 k-points): 6 s on 16 vCPUs (AMD EPYC).", "r²SCAN+rVV10 single point (8 atoms, 150 k-points): 9 s on 16 vCPUs (AMD EPYC).", "Together these used 4.0 vCPU-minutes."]}}